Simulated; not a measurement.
{"formula": "SrAg2SnSe2S2", "space_group": "C2", "property": "effective masses", "method": {"name": "r²SCAN+rVV10 without spin–orbit coupling or phonons, as the bare bands' conductivity masses, averaged over each edge's carriers at 300 K", "program": "The DFT code and BoltzTraP2 26.3.1"}, "notes": ["A carrier's mass is the harmonic mean over directions.", "The distance to the next band is the least at one k-point, among the states within 0.1 eV of the edge.", "Coordinates of k are in the reciprocal axes of the conventional cell.", "The remaining notes are on the crystal's structure and ground state.", "r²SCAN+rVV10 puts Cu's and Ag's filled d levels too high, so such a compound's gap is typically 0.6 to 1.1 eV too narrow, and can close."], "caution": "Some of these results are doubtful; see the notes after them.", "values": {"electron_mass_mₑ": 0.28, "electron_masses_by_direction_mₑ": {"along c": 0.19, "normal to the bc plane": 0.3, "along b": 0.44}, "electron_density_of_states_mass_mₑ": 0.28, "effective_density_of_conduction_states_at_300_K_per_cm3": 3.8e+18, "conduction_bottom_at": "Γ", "distance_to_the_next_conduction_band_eV": 1.34, "hole_mass_mₑ": 0.41, "hole_masses_by_direction_mₑ": {"at 6° from the normal to the ab plane": 0.28, "at 6° from a": 0.35, "along b": 1.0}, "hole_density_of_states_mass_mₑ": 0.45, "effective_density_of_valence_states_at_300_K_per_cm3": 7.5e+18, "valence_top_at": "zone-boundary point k = (0, 1, 0)", "distance_to_the_next_valence_band_eV": 1.8}, "structure": {"cell": {"a": 9.936, "b": 7.89, "c": 7.034, "beta": 133.7}, "sites": [["Ag", "2a", 0, 0, 0], ["Ag", "2a", 0, 0.3732, 0], ["Sr", "2b", 0, 0.707, 0.5], ["Sn", "2b", 0, 0.2144, 0.5], ["Se", "4c", 0.2065, 0.0315, 0.908], ["S", "4c", 0.1932, 0.3876, 0.4884]], "relaxed_in": "r²SCAN+rVV10", "starting_structure": "a calculated one from the Open Quantum Materials Database"}, "ground_state": {"method": "r²SCAN+rVV10", "program": "dft", "energy_above_hull_meV_per_atom": 27, "magnetic_order": "none"}, "notes_on_the_results": {"notes": ["The gap of these bands, 0.35 eV, is well under HSE06's with spin–orbit coupling, 0.86, so a light band's mass is probably too light."], "on_the_method": {"known_error": "These bands' gap is far from HSE06's, which our tests don't cover, and a light band's mass can then be off by a factor of two or more."}}, "run_times": {"this_property": ["r²SCAN+rVV10 single point with band energies, 5 runs (8 atoms, 5×5×5 k-mesh): from 11 s (bands at 320 k-points) to 16 s (bands at 158 k-points) on 16 vCPUs (AMD EPYC), summing to 68 s.", "BoltzTraP2, band interpolation and Boltzmann transport (8 atoms, 2 bands, 461 irreducible k-points): 7 s on 4 vCPUs (AMD EPYC).", "Together these used 19 vCPU-minutes."]}}